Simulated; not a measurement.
{"formula": "Ba2CuGa3Sn4", "space_group": "P-4m2", "property": "relaxed structure and formation energy", "method": {"name": "r²SCAN", "program": "dft", "known_error": "On alloys and other crystals with few anions or none in our tests, it missed measured formation enthalpies by 0.05 eV per atom and volumes by 1.5% on average. Its competing phases and elements may have used any of our builds. Put on one zero, their energies agreed within 0.13 meV per atom in nine of ten, but about one magnetic run in fifty ended in another state."}, "notes": ["A learned potential took the relaxation's first steps, and DFT finished it. No distortion of lower symmetry was looked for, except any that an order of spins or orbitals brings, so the crystal may be unstable against one.", "The values with spin–orbit coupling rest on a further run, with no atom moved. All the others leave it out.", "The hull is built from a list of measured and predicted phases of these elements, in the same method. Most of those were relaxed by a learned potential and then loosely by DFT, which in a few left the potential's cell as it was.", "In our tests the cohesive energies of 22 transition metals missed by 0.4 eV per atom on average, and a compound carries its elements' errors in proportion.", "The states at the Fermi level are averaged over about 0.1 eV.", "A label such as Ga1 counts that element's sites, in the structure's order.", "The formation energy is relative to bcc Ba, fcc Cu, α-Ga and grey Sn.", "Our list of phases has no other structure of this formula, so none was compared.", "r²SCAN puts grey tin, the reference for Sn, about 0.1 eV per atom too far below white tin, the metal (against the real difference in Mehl et al., arXiv:2010.07168). So a metal's formation energy can be about 0.1 eV too high for each Sn atom, as our fit to measured intermetallics also finds, with a wide scatter. That changes its energy above the hull only where elemental Sn is a competing phase."], "structure": {"cell": {"a": 4.936, "c": 10.778}, "sites": [["Ba", "2g", 0, 0.5, 0.2356], ["Cu", "1a", 0, 0, 0], ["Ga", "1b", 0.5, 0.5, 0], ["Ga", "2g", 0, 0.5, 0.6298], ["Sn", "1c", 0.5, 0.5, 0.5], ["Sn", "1d", 0, 0, 0.5], ["Sn", "2g", 0, 0.5, 0.8814]], "relaxed_in": "r²SCAN", "before_relaxation": {"source": "a calculated one from the Alexandria database", "space_group": "P-4m2", "cell": {"a": 4.981, "c": 10.937}, "sites": [["Ba", "2g", 0, 0.5, 0.2351], ["Cu", "1a", 0, 0, 0], ["Ga", "1b", 0.5, 0.5, 0], ["Ga", "2g", 0, 0.5, 0.6319], ["Sn", "1c", 0.5, 0.5, 0.5], ["Sn", "1d", 0, 0, 0.5], ["Sn", "2g", 0, 0.5, 0.8826]]}}, "values": {"formation_energy_eV_per_atom": -0.403, "energy_above_hull_meV_per_atom": 61, "cohesive_energy_eV_per_atom": 3.36, "band_gap_eV": 0.0, "states_at_fermi_level_per_eV_per_atom": 0.33, "unenhanced_sommerfeld_coefficient_mJ_per_K2_per_mol_of_atoms": 0.78, "density_g_per_cm3": 6.46, "volume_Å3_per_atom": 26.26, "magnetic_order": "none", "formation_energy_with_spin_orbit_eV_per_atom": -0.403, "band_gap_with_spin_orbit_eV": 0.0, "states_at_fermi_level_with_spin_orbit_per_eV_per_atom": 0.33, "dimensions_of_bonding": 3, "is_polar": false, "nearest_neighbours_Å": {"Ga–Sn": 2.71, "Cu–Sn": 2.78, "Ba–Cu": 3.54}, "neighbours": {"Ba": "2 Cu at 3.54 Å, 6 Ga (2 at 3.54 and 4 at 3.78 Å) and 9 Sn (4 at 3.71, 4 at 3.77 and 1 at 3.82 Å)", "Cu": "4 Sn at 2.78 Å, 4 Ga at 3.49 Å and 4 Ba at 3.54 Å", "Ga1": "4 Sn at 2.78 Å, 4 Cu at 3.49 Å and 4 Ba at 3.54 Å", "Ga2": "5 Sn (1 at 2.71 and 4 at 2.84 Å) and 4 Ba at 3.78 Å", "Sn1 and Sn2": "4 Ga at 2.84 Å, 4 Sn at 3.49 Å and 4 Ba at 3.77 Å [distorted cuboctahedron]", "Sn3": "3 Ga (1 at 2.71 and 2 at 2.78 Å), 2 Cu at 2.78 Å and 5 Ba (4 at 3.71 and 1 at 3.82 Å)"}, "lowest_mixture_of_other_formulas": [{"formula": "BaSn2", "space_group": "P-3m1", "share_of_atoms": 0.427, "formation_energy_eV_per_atom": -0.696, "structure_is_from": "the Materials Project"}, {"formula": "BaGa4", "space_group": "I4/mmm", "share_of_atoms": 0.287, "formation_energy_eV_per_atom": -0.509, "structure_is_from": "the Materials Project"}, {"formula": "Cu10Ga7", "space_group": "C2/m", "share_of_atoms": 0.17, "formation_energy_eV_per_atom": -0.121, "structure_is_by_analogy": true}, {"formula": "Sn", "share_of_atoms": 0.115}], "energy_above_that_mixture_meV_per_atom": 61}, "notes_on_the_results": {"notes": ["No moments survive from a start with parallel spins."]}, "run_times": {"relaxation_and_ground_state": ["The learned potential PET-MAD, first guess at the structure, which DFT may not use (10 atoms): 13 s on 4 vCPUs (AMD EPYC).", "r²SCAN single point, 4 runs (10 atoms): from 12 s (128 k-points, light settings) to 23 s (384 k-points) on 4 vCPUs (AMD EPYC), summing to 72 s.", "r²SCAN relaxation, 2 runs (10 atoms): 10 s (144 k-points, 4 steps) and 24 s (384 k-points, 5 steps) on 16 vCPUs (AMD EPYC).", "r²SCAN single point with band energies (10 atoms, 192 k-points, bands at 104 k-points): 17 s on 16 vCPUs (AMD EPYC).", "r²SCAN single point with density of states (10 atoms, 72 k-points, 576-point k-mesh for the density of states): 29 s on 4 vCPUs (AMD EPYC).", "r²SCAN+SOC single point with density of states (10 atoms, 72 k-points, 576-point k-mesh for the density of states): 30 s on 16 vCPUs (AMD EPYC).", "Together these used 29 vCPU-minutes."]}}